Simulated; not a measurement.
{"material": "amorphous Zn₄₆Ga₂₃In₁₇W₁₄ oxide", "nominal_atomic_percent": {"Ga": 9.27, "In": 6.85, "O": 59.68, "W": 5.65, "Zn": 18.55}, "how_its_cells_were_made": "The learned potential PET-MAD-S 1.6 cooled 6 melts of about 100 atoms (starting temperature 2900 to 3500 K) at 63 to 78 K/ps, with its pressure corrected to DFT's, to 45% of their starting temperature, and then to 300 K in a few ps. VASP, in r²SCAN+rVV10 without spin, then relaxed each glass's atoms and volume at 0 K. Springs kept the hot anions from pairing. So fast a quench leaves more disorder than a real glass has, and the composition may really crystallise or unmix.", "cell": "Number 3 of 6. One cell's values scatter about the glass's.", "atoms_in_the_cell": {"Ga": 9, "In": 7, "O": 60, "W": 6, "Zn": 18}, "structure": {"method": "A learned potential's quench, last relaxed in r²SCAN+rVV10 by our DFT code.", "cubic_cell_side_angstrom": 10.83, "positions_angstrom": {"Ga": [[2.08, 9.22, 7.99], [1.38, 6.26, 9.24], [6.74, 1.2, 6.63], [9.95, 4.93, 10.68], [5.72, 9.53, 1.09], [0.06, 0.52, 7.41], [9.42, 5.8, 7.95], [0.35, 7.75, 2.48], [8.77, 9.84, 5.82]], "In": [[10.8, 0.15, 3.0], [4.58, 8.35, 9.24], [7.71, 10.77, 9.55], [10.61, 4.45, 3.15], [7.75, 4.53, 1.88], [5.37, 9.08, 5.28], [4.47, 0.7, 9.39]], "O": [[0.6, 8.26, 0.75], [1.82, 1.12, 2.76], [8.6, 5.95, 0.51], [10.6, 6.99, 8.69], [2.48, 7.8, 9.33], [0.69, 10.17, 8.86], [9.78, 0.27, 4.88], [9.68, 5.28, 6.2], [6.0, 4.94, 0.63], [9.16, 10.68, 7.56], [10.1, 8.57, 6.32], [10.39, 6.45, 3.51], [5.76, 9.89, 10.06], [6.6, 5.46, 5.98], [9.81, 3.72, 1.29], [5.66, 7.95, 7.08], [1.89, 4.31, 2.57], [4.24, 5.73, 7.39], [7.29, 6.21, 3.13], [9.47, 4.33, 9.02], [6.16, 9.03, 3.29], [8.55, 3.87, 3.74], [7.46, 10.53, 1.13], [10.66, 0.15, 0.89], [0.86, 5.44, 10.78], [2.02, 7.97, 6.64], [6.8, 2.69, 1.56], [8.86, 1.6, 9.86], [2.18, 7.09, 2.57], [5.66, 6.64, 9.52], [4.99, 1.64, 6.28], [3.77, 10.39, 5.23], [8.14, 8.23, 4.71], [5.19, 0.35, 1.9], [0.09, 2.33, 7.56], [1.54, 10.72, 6.47], [2.61, 2.29, 5.43], [1.47, 4.88, 7.86], [6.37, 1.07, 8.44], [6.75, 7.88, 1.15], [8.62, 8.89, 9.8], [4.13, 7.37, 4.55], [3.01, 10.69, 0.03], [4.8, 2.58, 10.38], [6.73, 1.23, 4.06], [6.08, 4.32, 8.53], [6.96, 10.27, 6.05], [3.41, 4.91, 10.14], [1.32, 2.51, 10.47], [8.92, 1.31, 2.54], [0.14, 3.04, 4.62], [4.23, 8.28, 0.77], [3.79, 9.95, 8.05], [9.19, 8.55, 2.22], [2.98, 1.63, 8.1], [8.08, 2.5, 6.42], [0.76, 9.17, 3.57], [4.47, 5.4, 2.65], [2.33, 5.25, 4.98], [7.78, 6.56, 8.18]], "W": [[7.63, 7.93, 2.94], [3.33, 0.98, 6.33], [5.97, 6.18, 7.48], [5.09, 4.3, 10.04], [3.21, 6.14, 3.65], [7.05, 1.12, 2.34]], "Zn": [[1.96, 2.75, 3.71], [1.26, 0.57, 10.45], [9.82, 9.29, 0.41], [9.95, 8.8, 8.34], [2.52, 6.14, 6.7], [2.38, 8.71, 0.43], [9.13, 2.08, 4.62], [7.62, 7.18, 10.18], [8.97, 2.6, 8.25], [3.32, 0.56, 1.86], [1.11, 9.05, 5.38], [0.4, 3.9, 6.33], [5.13, 6.64, 1.25], [7.99, 4.31, 5.5], [1.63, 3.06, 8.68], [9.79, 1.89, 0.64], [9.75, 7.01, 5.25], [1.96, 3.98, 0.68]]}}, "density": {"method": "The volume that VASP's r²SCAN+rVV10 gave after the learned potential's quench.", "known_error": "It was 4% from the measured density (root mean square) in 45 oxide glasses and dense films.", "g_per_cm3": 6.11}, "thermal_conductivity": {"method": "Calculated by the harmonic theory of Allen and Feldman, in r²SCAN+rVV10 without spin, by our plane-wave PAW DFT code. That relaxed the cell's atoms again at its volume, to 0.003 eV/Å, and found its force constants by perturbation theory, at 500 eV and Γ. They were interpolated to 4×4×4 wavevectors, with the long-ranged forces of the Born charges. A mode's diffusivity sums its couplings to the others by the heat flux, and we gave that sum's delta function a Gaussian's standard deviation of 0.98 meV, which is four spacings of the lower half of the modes. The modes have Bose–Einstein statistics, and the structure is frozen at every temperature. Anharmonicity, the long free paths of sound waves, any electrons' heat and a film's interfaces are left out.", "known_error": "It usually reads low, and it failed its check on films. For about 55 bulk oxide glasses at room temperature, it gave a median 0.8 of the measured value, and 0.65 to 1.1 for eight in ten. About a quarter of those were measured as diffusivities, which we multiplied by our own heat capacities. For 19 oxide and nitride films the median was 0.8 too, but that range was 0.5 to 1.6, and it predicted the changes between one laboratory's films no better than assuming none. In–Zn and In–Ga–Zn oxides read 0.45 to 0.75, and no oxide of Hf or Zr could be checked. Other temperatures are nearly unchecked, and the cold values can be much lower still, as Si₃N₄'s was at 100 K.", "at_300_k_w_per_m_k": 0.667, "along_x_y_and_z_at_300_k_w_per_m_k": [0.68, 0.668, 0.653], "by_temperature_w_per_m_k": {"100 K": 0.407, "150 K": 0.516, "200 K": 0.586, "250 K": 0.634, "300 K": 0.667, "400 K": 0.708, "500 K": 0.73, "600 K": 0.744}}, "dielectric_response": {"method": "Perturbation theory in r²SCAN+rVV10 by our DFT code, on a shifted 2×2×2 mesh, with the ions' part from the harmonic modes at Γ. One soft mode can dominate that part in a cell.", "known_error": "These weren't themselves checked against measurements. In 356 oxide cells both constants were a median 2% above those of a method in VASP, whose static constant erred by about 25% against measured oxides. That one was 1.6 to 1.8 times too high for five of nine films with much La or Zr, and only 0.4 to 0.6 of the four highest measured constants, those of Nb₂O₅, SrTa₂O₆, LaLuO₃ and a bismuth borate.", "electronic_dielectric_constant": 3.98, "static_dielectric_constant": 14.9, "mean_born_charges_e": {"Ga": 3.0, "In": 3.39, "O": -2.03, "W": 5.23, "Zn": 2.19}}, "run_times": ["r²SCAN+rVV10 relaxation, perturbation theory with a field and Allen–Feldman sums in our DFT code (100 atoms): 627 s on 16 vCPUs (AMD EPYC)."]}